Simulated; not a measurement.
{"formula": "BaCo(CO3)F2", "space_group": "P6_3", "property": "electronic permittivity and Born charges", "method": {"name": "HSE06 perturbation theory, with the ions held, on the structure from r²SCAN+U (U = 2.3 eV on Co), in its magnetic order and averaged over that order's domains", "program": "dft", "known_error": "In our tests of HSE06 on 15 magnetic insulators, beside four in which it gave no value or didn't finish, the electronic permittivity was typically 6% from the measured one, and no crystal's mean error was much over 10%, except in two compounds of Eu, whose values were 20 and 51% too high."}, "notes": ["The indices and the reflectance, at normal incidence, hold well below the gap and above the vibrations, and the polarisability is by Clausius and Mossotti's relation. A single permittivity is a mean over directions, and the single index and the reflectance follow from the mean electronic permittivity. The principal indices are listed lowest first, and the birefringence is their spread.", "Tensors have x along a and y in the plane of a and b, and a Born tensor is that of the atom at its site's listed position, with a row for each direction of the field. An element's sites are numbered in the structure's order.", "The structure's stability wasn't tested in HSE06.", "The remaining notes are on the crystal's structure and ground state.", "In our tests on oxides, the gap in r²SCAN with a U missed measured ones by 0.5 eV on average, and was about as often too wide as too narrow.", "r²SCAN+U can choose the wrong magnetic order, or give one to a crystal that really has none.", "With a U, an order of the d orbitals can distort a crystal far more than it really does."], "structure": {"cell": {"a": 4.866, "c": 9.827}, "sites": [["Ba", "2a", 0, 0, 0], ["Co", "2b", "1/3", "2/3", 0.248], ["C", "2b", "1/3", "2/3", 0.7585], ["O", "6c", 0.1082, 0.3768, 0.7583], ["F", "2b", "1/3", "2/3", 0.0482], ["F", "2b", "1/3", "2/3", 0.4575]], "relaxed_in": "r²SCAN+U (U = 2.3 eV on Co)", "starting_structure": "a calculated one from the Open Quantum Materials Database"}, "values": {"electronic_permittivity": 2.78, "refractive_index": 1.67, "principal_refractive_indices": [1.59, 1.706, 1.706], "birefringence": 0.116, "reflectance_below_the_gap": 0.063, "electronic_polarisability_Å3_per_formula_unit": 8.97, "electronic_permittivity_tensor": [[2.91, 0, 0], [0, 2.91, 0], [0, 0, 2.53]], "born_charges_e": [{"site": "Ba", "mean": 2.76, "tensor": [[2.79, 0.04, 0], [-0.04, 2.79, 0], [0, 0, 2.69]]}, {"site": "Co", "mean": 2.18, "tensor": [[2.2, -0.12, 0], [0.12, 2.2, 0], [0, 0, 2.14]]}, {"site": "C", "mean": 2.34, "tensor": [[3.25, 0.29, 0], [-0.29, 3.25, 0], [0, 0, 0.54]]}, {"site": "O", "mean": -1.61, "tensor": [[-1.6, -0.56, 0.01], [-0.39, -2.35, 0.02], [0.02, 0.01, -0.86]]}, {"site": "F1", "mean": -1.23, "tensor": [[-1.13, 0.02, 0], [-0.02, -1.13, 0], [0, 0, -1.44]]}, {"site": "F2", "mean": -1.24, "tensor": [[-1.18, 0.03, 0], [-0.03, -1.18, 0], [0, 0, -1.35]]}]}, "ground_state": {"method": "r²SCAN+U", "program": "dft", "energy_above_hull_meV_per_atom": 11, "magnetic_order": "antiferromagnetic"}, "notes_on_the_results": {"notes": ["The remaining notes are on the crystal's structure and ground state.", "The crystal's relaxation began in space group P6_3/m with 16 atoms in the primitive cell, and didn't keep that symmetry."]}, "run_times": {"this_property": ["HSE06 single point (32 atoms, 12 k-points, spin-polarised): 5.8 min on 16 vCPUs (AMD EPYC).", "HSE06 DFPT permittivity and Born charges with their ground state (32 atoms, 12 k-points, further k-points of its own for the field's response, spin-polarised): 6.4 min on 32 vCPUs (Intel Xeon).", "Together these used 4.9 vCPU-hours."]}}